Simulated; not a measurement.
{"material": "amorphous SiO₂/largely crystalline HfO₂ with an oxide layer of 50% Ge and 50% Ho", "family": "dipole layers between amorphous silica and largely crystalline hafnia", "design": {"dopant": "Ho", "codopant": "Ge", "share": 50}, "added_cations_1e14_per_cm2": {"Ge": 3.63, "Ho": 3.63}, "method": "Learned potentials made this structure. NEP89 quenched the two films, and PET-MAD relaxed them, and then, with every mass set to 25 u, melted the middle of the stack at 5000 K, held it at 3200 K for 4.5 ps, cooled it to 1400 K in 9 ps and then to 100 K, and relaxed it. r²SCAN in our DFT code at 500 eV (PAW, Γ point, dipole correction) then relaxed it for up to 12 steps, towards 0.12 eV/Å. Atoms tagged 0 stayed where the potentials put them, and those tagged 2 moved as one body. The undoped stacks' and crystalline oxides' values were calculated beforehand in our DFT code, with the same PAW files. A threshold shift is the vacuum step of a blank, which is the same stack with a layer of HfO₂, less this stack's. The learned potential is poor for open 4f shells, so it melted Y in place of Ho, and only the DFT relaxation tells the two apart. There Ho is trivalent, with its 4f electrons held in the core, so their levels are left out of the gap.", "check_against_measurements": "This method missed its check: for six elements, differences between mean shifts were 0.32 V off, where 0.25 was allowed and predicting no change gives 0.44. That supports a large change's direction, and not its size. The other quantities are unchecked. No measured shift was compared for Ge. No measured shift was compared for Ho.", "limits": "There is no silicon channel, gate metal or fixed charge, and the layer was put at the interface by hand. The potentials have no explicit long-range electrostatics. PET-MAD's energies favour large dipoles more than r²SCAN's do, so it probably exaggerates differences between layers. The slab's free faces can set its gap. The melt's height is fixed by an assumed volume for each oxide, which the added thickness mostly repeats.", "note": "This is one small glass. Its step scatters from glass to glass by 0.6 to 1.2 V, depending on the layer, so only the mean of many is a prediction. A state's shares are as our DFT code divides it among the atoms, and another division would give other shares.", "caution": "Some of these results are doubtful; see the notes after them.", "zero_of_the_shifts": "The blank only adds HfO₂ to HfO₂, which should shift nothing, yet its vacuum step lies 0.26 ± 0.05 V from that of the stack with no layer, for an unknown cause. So the zero of these shifts is unsure by about that much, and those from the blank were mostly more negative than the measured ones. This layer's mean shift is negative from the blank and positive from the stack with no layer, so the calculation doesn't show which way it moves a threshold.", "threshold_shift_of_all_cells_V": {"mean": -0.225, "standard_error": 0.069, "cells": 126, "mean_from_the_stack_with_no_layer": 0.033}, "r2SCAN": {"vacuum_step_hafnia_less_silica_eV": -1.542, "slab_gap_eV": 3.808, "highest_filled_state_shares": {"O": 0.94, "Si": 0.01, "Hf": 0.02, "Ge": 0.02, "Ho": 0.02}, "lowest_empty_state_shares": {"O": 0.57, "Si": 0.02, "Hf": 0.22, "Ge": 0.15, "Ho": 0.04}, "threshold_shift_V": -0.382, "largest_force_left_eV_per_angstrom": 0.114, "dopants": {"Ge": {"effective_coordination_number": 3.84, "oxygen_bond_angstrom": 1.748, "share_of_its_oxygens_on_Si": 0.29, "share_of_its_oxygens_on_Hf": 0.29}, "Ho": {"effective_coordination_number": 5.0, "oxygen_bond_angstrom": 2.234, "share_of_its_oxygens_on_Si": 0.11, "share_of_its_oxygens_on_Hf": 0.63}}, "Si_O_Si_bridges": 45, "oxygens_on_one_Si": 6, "O_O_bonds": 0}, "structure_from_the_learned_potentials": {"cell_angstrom": [10.5, 10.5, 29.0], "elements": "O O O O O Si O Si O O O O Si O Si O Si O Si O O O O Si O Si Si Si O Si O O O Si O Si Si O Si Si O O Si O O Si O Si O O O O O O O Si Si O O O O Si O O O O O O Si O O Si O O O O Hf O Hf Hf Hf Hf O O O O O O O Hf O O O O O O Hf O Hf Hf O O O O O O Hf O O O O Hf O Hf O O O Hf O Hf O O O O Hf O O O O O Hf Hf Hf O O Hf Hf O O Hf O Hf Hf Hf O Ge O Ho Ge O O O O Ho O Ge Ho O O Ho O Ge O O O O", "tags": "1110100010101001100111111110100100011111110100100011001110100000010000101121112222212122212111212212111121221121212122222211221222121111121121121111111111111111111111", "positions_angstrom": [[3.493, 1.913, 10.169], [2.285, 7.737, 9.804], [4.968, 6.938, 10.306], [7.817, 4.798, 7.954], [2.868, 6.079, 11.67], [1.522, 1.25, 6.203], [5.402, 3.393, 7.697], [4.64, 0.647, 6.334], [6.036, 9.907, 12.556], [2.52, 8.545, 5.383], [3.964, 4.612, 9.725], [1.077, 5.396, 6.684], [4.372, 0.749, 9.421], [9.558, 6.74, 7.915], [8.636, 4.002, 6.798], [9.599, 0.961, 9.366], [4.251, 5.635, 10.943], [3.071, 0.876, 6.089], [10.462, 2.067, 8.556], [2.076, 8.498, 12.434], [2.667, 0.522, 12.334], [7.424, 6.85, 9.271], [2.321, 0.236, 20.165], [9.824, 5.788, 11.748], [10.014, 1.911, 11.869], [1.916, 7.341, 11.315], [1.432, 9.984, 12.571], [1.106, 8.886, 6.1], [0.368, 6.922, 11.336], [4.436, 5.568, 5.702], [0.708, 10.421, 5.64], [0.534, 3.055, 9.753], [4.964, 9.688, 5.7], [10.241, 6.297, 6.496], [1.336, 2.779, 5.597], [6.61, 10.282, 11.078], [3.214, 1.958, 11.789], [8.158, 0.135, 11.329], [5.106, 3.907, 13.265], [9.638, 0.599, 10.962], [5.217, 4.893, 11.957], [7.5, 5.504, 15.341], [2.011, 4.146, 6.23], [0.315, 10.056, 11.346], [1.316, 8.785, 7.727], [4.153, 4.334, 8.182], [1.968, 2.962, 12.0], [5.995, 3.208, 6.172], [0.04, 7.7, 5.718], [4.352, 5.691, 7.322], [9.126, 5.342, 10.332], [6.443, 9.088, 9.999], [7.597, 3.036, 6.067], [9.241, 5.176, 5.828], [3.264, 10.052, 9.429], [0.503, 3.113, 11.372], [6.47, 7.516, 10.33], [9.753, 3.099, 7.538], [7.017, 7.396, 11.866], [5.626, 4.54, 5.308], [3.855, 8.33, 7.622], [4.02, 8.399, 5.992], [4.667, 7.1, 5.256], [5.421, 1.825, 5.568], [1.115, 1.322, 7.748], [5.677, 0.89, 10.402], [2.792, 3.655, 7.583], [5.012, 0.698, 7.918], [2.661, 8.774, 8.644], [3.067, 4.83, 5.188], [4.391, 2.515, 12.723], [8.626, 5.834, 8.883], [0.385, 7.89, 18.131], [6.228, 3.136, 16.202], [2.262, 1.958, 23.811], [5.398, 0.012, 15.91], [4.064, 9.527, 19.756], [5.671, 5.546, 20.161], [7.511, 8.356, 23.384], [2.26, 5.769, 22.289], [0.511, 8.357, 23.387], [0.511, 3.105, 23.386], [7.512, 6.882, 21.996], [9.199, 8.141, 19.936], [0.51, 9.607, 21.802], [7.609, 7.919, 17.951], [0.512, 1.634, 21.996], [5.762, 7.21, 23.81], [0.512, 4.357, 21.804], [5.888, 6.553, 18.414], [9.259, 9.65, 23.757], [5.79, 0.173, 20.155], [2.251, 5.45, 20.095], [0.368, 5.347, 18.201], [9.26, 1.958, 23.81], [9.384, 2.856, 20.022], [4.012, 8.355, 23.387], [7.51, 1.633, 21.996], [6.77, 9.069, 16.398], [5.76, 5.769, 22.288], [5.79, 3.059, 19.696], [2.495, 8.21, 19.454], [4.03, 5.691, 18.077], [2.016, 6.798, 16.332], [2.261, 7.209, 23.812], [5.64, 8.21, 19.55], [5.76, 0.52, 22.286], [9.261, 7.208, 23.812], [7.338, 10.412, 17.888], [9.64, 0.41, 16.346], [4.009, 4.355, 21.805], [0.58, 9.242, 19.694], [7.51, 9.606, 21.8], [2.05, 6.542, 18.272], [4.009, 9.605, 21.803], [2.899, 9.023, 15.625], [2.258, 9.65, 23.76], [2.26, 0.52, 22.287], [0.511, 6.883, 21.997], [9.261, 0.521, 22.285], [5.761, 1.96, 23.811], [5.76, 4.401, 23.762], [9.238, 0.148, 19.944], [9.265, 5.455, 20.178], [7.511, 3.105, 23.387], [4.011, 1.633, 21.997], [9.062, 6.312, 13.07], [4.011, 6.882, 22.0], [7.509, 4.356, 21.803], [2.258, 4.4, 23.763], [7.629, 3.894, 19.702], [9.261, 5.77, 22.287], [7.478, 9.361, 19.66], [0.5, 2.536, 17.957], [0.808, 10.429, 18.154], [2.251, 1.547, 18.411], [4.005, 4.106, 19.633], [9.26, 4.399, 23.76], [2.216, 2.924, 19.949], [9.376, 1.301, 18.218], [5.761, 9.651, 23.759], [0.493, 3.984, 19.723], [9.245, 6.652, 18.526], [4.011, 3.105, 23.388], [3.865, 0.06, 17.996], [7.432, 3.69, 15.118], [9.564, 7.423, 15.824], [5.825, 1.816, 17.776], [8.517, 6.718, 14.661], [5.396, 7.698, 16.685], [4.313, 4.68, 14.42], [6.664, 3.524, 13.545], [7.863, 2.54, 18.15], [0.705, 8.92, 16.083], [7.555, 5.381, 18.266], [3.63, 10.456, 16.16], [0.185, 1.702, 15.087], [7.39, 8.236, 14.516], [2.379, 1.217, 16.169], [3.915, 6.59, 15.325], [9.052, 3.052, 15.079], [6.172, 8.266, 13.132], [3.814, 2.794, 18.064], [0.708, 10.249, 14.005], [4.723, 7.66, 13.692], [0.006, 4.406, 12.177]]}, "structure_after_r2SCAN": {"cell_angstrom": [10.5, 10.5, 29.0], "elements": "O O O O O Si O Si O O O O Si O Si O Si O Si O O O O Si O Si Si Si O Si O O O Si O Si Si O Si Si O O Si O O Si O Si O O O O O O O Si Si O O O O Si O O O O O O Si O O Si O O O O Hf O Hf Hf Hf Hf O O O O O O O Hf O O O O O O Hf O Hf Hf O O O O O O Hf O O O O Hf O Hf O O O Hf O Hf O O O O Hf O O O O O Hf Hf Hf O O Hf Hf O O Hf O Hf Hf Hf O Ge O Ho Ge O O O O Ho O Ge Ho O O Ho O Ge O O O O", "tags": "1110100010101001100111111110100100011111110100100011001110100000010000101121112222212122212111212212111121221121212122222211221222121111121121121111111111111111111111", "positions_angstrom": [[3.481, 1.882, 10.139], [2.377, 7.665, 9.765], [5.017, 6.81, 10.314], [7.817, 4.798, 7.954], [2.933, 5.99, 11.691], [1.522, 1.25, 6.203], [5.402, 3.393, 7.697], [4.64, 0.647, 6.334], [6.12, 9.778, 12.585], [2.52, 8.545, 5.383], [3.948, 4.549, 9.726], [1.077, 5.396, 6.684], [4.376, 0.723, 9.418], [9.558, 6.74, 7.915], [8.636, 4.002, 6.798], [9.591, 0.942, 9.33], [4.307, 5.516, 10.961], [3.071, 0.876, 6.089], [10.462, 2.067, 8.556], [2.067, 8.374, 12.367], [2.627, 0.402, 12.255], [7.443, 6.884, 9.194], [2.392, -0.402, 19.971], [9.869, 5.691, 11.674], [10.031, 1.8, 11.834], [1.973, 7.221, 11.247], [1.407, 9.849, 12.502], [1.106, 8.886, 6.1], [0.444, 6.752, 11.168], [4.436, 5.568, 5.702], [0.708, 10.421, 5.64], [0.546, 3.025, 9.759], [4.964, 9.688, 5.7], [10.241, 6.297, 6.496], [1.336, 2.779, 5.597], [6.6, 10.211, 11.086], [3.193, 1.844, 11.752], [8.159, 0.041, 11.262], [5.22, 3.649, 13.17], [9.636, 0.518, 10.907], [5.279, 4.705, 11.915], [7.556, 5.105, 15.175], [2.011, 4.146, 6.23], [0.292, 9.942, 11.278], [1.316, 8.785, 7.727], [4.153, 4.334, 8.182], [1.978, 2.871, 12.011], [5.995, 3.208, 6.172], [0.04, 7.7, 5.718], [4.352, 5.691, 7.322], [9.068, 5.279, 10.319], [6.353, 9.03, 10.01], [7.597, 3.036, 6.067], [9.241, 5.176, 5.828], [3.252, 10.043, 9.431], [0.514, 3.013, 11.379], [6.481, 7.457, 10.29], [9.753, 3.099, 7.538], [7.109, 7.292, 11.785], [5.626, 4.54, 5.308], [3.855, 8.33, 7.622], [4.02, 8.399, 5.992], [4.667, 7.1, 5.256], [5.421, 1.825, 5.568], [1.115, 1.322, 7.748], [5.652, 0.825, 10.438], [2.792, 3.655, 7.583], [5.012, 0.698, 7.918], [2.661, 8.774, 8.644], [3.067, 4.83, 5.188], [4.414, 2.309, 12.67], [8.626, 5.834, 8.883], [0.478, 7.3, 17.95], [6.327, 2.618, 15.98], [2.344, 1.28, 23.609], [5.443, -0.495, 15.748], [4.144, 8.896, 19.56], [5.791, 4.9, 19.954], [7.594, 7.678, 23.182], [2.342, 5.091, 22.087], [0.594, 7.679, 23.185], [0.594, 2.427, 23.184], [7.594, 6.205, 21.794], [9.272, 7.511, 19.725], [0.593, 8.929, 21.6], [7.634, 7.343, 17.785], [0.594, 0.956, 21.795], [5.845, 6.533, 23.608], [0.594, 3.679, 21.602], [5.943, 5.943, 18.208], [9.342, 8.972, 23.556], [5.864, -0.474, 19.976], [2.299, 4.819, 19.892], [0.441, 4.746, 17.967], [9.343, 1.28, 23.608], [9.465, 2.224, 19.791], [4.094, 7.678, 23.186], [7.593, 0.955, 21.794], [6.777, 8.558, 16.311], [5.843, 5.091, 22.086], [5.861, 2.445, 19.461], [2.591, 7.585, 19.246], [4.097, 5.081, 17.929], [2.073, 6.24, 16.133], [2.343, 6.531, 23.611], [5.703, 7.57, 19.388], [5.842, -0.158, 22.084], [9.343, 6.531, 23.61], [7.406, 9.874, 17.764], [9.684, -0.095, 16.215], [4.091, 3.677, 21.603], [0.673, 8.618, 19.502], [7.593, 8.928, 21.598], [2.122, 5.938, 18.042], [4.092, 8.928, 21.601], [2.868, 8.528, 15.462], [2.341, 8.973, 23.559], [2.343, -0.158, 22.085], [0.594, 6.206, 21.795], [9.344, -0.157, 22.083], [5.843, 1.282, 23.609], [5.843, 3.723, 23.561], [9.321, -0.487, 19.786], [9.352, 4.824, 19.95], [7.593, 2.427, 23.185], [4.094, 0.955, 21.796], [9.19, 6.308, 12.995], [4.093, 6.204, 21.798], [7.591, 3.678, 21.601], [2.34, 3.722, 23.561], [7.689, 3.316, 19.484], [9.344, 5.092, 22.086], [7.541, 8.727, 19.493], [0.564, 1.925, 17.694], [0.884, 9.821, 17.959], [2.327, 0.941, 18.233], [4.073, 3.498, 19.423], [9.343, 3.721, 23.558], [2.267, 2.303, 19.745], [9.394, 0.723, 18.107], [5.844, 8.973, 23.558], [0.558, 3.395, 19.502], [9.319, 6.074, 18.279], [4.093, 2.427, 23.186], [3.931, -0.54, 17.818], [7.525, 3.276, 14.948], [9.578, 6.982, 15.822], [5.898, 1.28, 17.522], [8.556, 6.365, 14.584], [5.378, 7.197, 16.56], [4.495, 4.394, 14.378], [6.775, 3.205, 13.358], [7.917, 1.983, 17.935], [0.692, 8.542, 15.988], [7.627, 4.8, 18.046], [3.68, 9.922, 15.989], [0.277, 1.363, 15.192], [7.446, 7.896, 14.46], [2.463, 0.703, 16.027], [3.927, 6.301, 15.084], [9.153, 2.692, 14.974], [6.249, 8.104, 13.064], [3.888, 2.196, 17.868], [0.726, 10.035, 13.957], [4.781, 7.469, 13.54], [-0.004, 4.309, 12.153]]}, "notes_on_the_results": {"known_limit": "Where our DFT code holds a lanthanide's 4f shell in the core, it uses pslibrary's PAW files with an added f projector. That projector was set by agreement with VASP, so a repeat in VASP isn't wholly independent. "}, "run_times": ["melt and quench of 2 cells with the learned potential PET-MAD, 64 runs (166 atoms): 2,345 to 5,804 s each on 4 vCPUs (AMD EPYC, Intel Xeon).", "r²SCAN relaxation in our DFT code, 127 runs (166 atoms): 104 to 1,293 s each on 16 vCPUs (AMD EPYC, Intel Xeon).", "HSE06 single point in our DFT code, 4 runs (166 atoms): 643 to 992 s each on 16 vCPUs (AMD EPYC)."]}